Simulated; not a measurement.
{"formula": "LiTaO3", "space_group": "R3c", "property": "point defect", "of": {"defect": "Ta vacancy"}, "method": {"name": "HSE06 supercell at one k-point, with the atoms relaxed from where r²SCAN left them after a search in PBEsol, and corrected for its size, with r²SCAN's changes of energy in a larger supercell of 190 atoms", "program": "VASP 6.6.1, with our DFT code for the band gap and the permittivities, and pydefect 0.10.1 for the correction", "known_error": "This sort of defect wasn't checked systematically, but donors' levels deeper than 0.1 eV were 0.3 eV from measured ones on average, and anion vacancies' 0.5 eV; those tests had no larger supercell and no relaxation in the hybrid."}, "notes": ["Charges from +3 to −5 were calculated, in a supercell of 80 atoms whose images lie 10.3 Å apart. There, at one mean-value k-point, away from Γ, VASP relaxed 74 defect structures with PBEsol, and then, with r²SCAN, the best at each charge that the defect held. A relaxation stops, often at its first step in the second functional, once it is predicted to gain under 4 meV more in the first or 8 meV in the second, and that gain is counted. One that runs out of steps may have up to 50 meV left. The size correction (after Kumagai and Oba) uses a static permittivity of 33 to 39 by axis.", "Only the nearest neighbours are listed, so longer bonds may be left out.", "The remaining notes are on the crystal's structure and ground state.", "In a wide-gap oxide of Ti, V, Nb, Ta, Mo or W, the gap in r²SCAN is typically 0 to 15% below the measured edge of absorption, by our tests.", "With spin–orbit coupling a gap in r²SCAN is usually too narrow, so it needn't be nearer the real one than the gap without."], "caution": "Some of these results are doubtful; see the notes after them.", "structure": {"cell": {"a": 5.136, "c": 13.8}, "sites": [["Li", "6a", 0, 0, 0], ["Ta", "6a", 0, 0, 0.2168], ["O", "18b", 0.0471, 0.3437, 0.2856]], "relaxed_in": "r²SCAN", "starting_structure": "a measured one from the Crystallography Open Database"}, "values": {"host_band_gap_eV": 5.41, "stable_charges": null, "transition_levels": [{"charges": "+3/+2", "above_valence_band_eV": 1.03, "below_conduction_band_eV": 4.37}, {"charges": "+2/0", "above_valence_band_eV": null, "below_conduction_band_eV": null}, {"charges": "0/-5", "above_valence_band_eV": null, "below_conduction_band_eV": null}]}, "ground_state": {"method": "r²SCAN", "program": "our DFT code", "energy_above_hull_meV_per_atom": 0, "magnetic_order": "none"}, "notes_on_the_results": {"notes": ["VASP then relaxed the perfect cell and ten of the defect's structures in HSE06, on the same lattice. The perfect cell's atoms moved by up to 0.02 Å, which gained 0.08 eV, and the defect's structures were given the same moves beforehand. The valence-band top is the perfect cell's highest level, moved by r²SCAN's step from its k-point to the true top. The gap of 5.41 eV is HSE06's by our DFT code on r²SCAN's structure, plus the 0.02 eV by which relaxing widened it at the cell's k-point. These values leave out spin–orbit coupling, which narrows the ground state's gap by 0.13 eV.", "The study in r²SCAN has these doubts. The closed shell at a charge of +1 came out unstable beside a stable open one, from whose structure it wasn't started. So a lower form or spin of it may have been missed, and its energy and levels aren't settled. The closed shell at a charge of −1 came out unstable beside a stable open one, from whose structure it wasn't started. So a lower form or spin of it may have been missed, and its energy and levels aren't settled. With the Fermi level at the conduction-band bottom, Li on Ta's site and a distant vacancy of Li together cost 1.4 eV less, so there this vacancy may turn into such a pair. Whether a charge more positive than −3 is stable isn't known, since that turns on an energy that this method can't give. The hybrid started only from its structures, so a level beside a charge of +1 and −1 isn't settled here either.", "With r²SCAN, VASP also relaxed the states that are stable or nearly so in a larger supercell, of 190 atoms whose images lie 13.7 Å apart, and corrected them likewise. That changed their energies by +0.20 eV at +3, +0.39 eV at +2, +0.26 eV at +1, +0.04 eV at 0, −0.04 eV at −1, −0.02 eV at −2, −0.14 eV at −4 and −0.14 eV at −5. HSE06 wasn't run in that cell, and its energies at those charges are given the same changes. A still larger cell might move a level by up to as much again, either way.", "As the Fermi level rises through the gap, the defect's charge seems to go from +3 to +2, then 0, then −5. (+3/+2) lies 1.03 eV above the valence-band top and 4.37 eV below the conduction-band bottom. (+2/0) isn't settled, and came out 1.29 eV above the valence-band top and 4.11 eV below the conduction-band bottom. It takes more than one electron at once (negative U), and there the charge +1 lies 0.65 eV higher. (0/−5) isn't settled, and came out 2.25 eV above the valence-band top and 3.16 eV below the conduction-band bottom. It takes more than one electron at once (negative U), and there the charge −1 lies 0.17 eV higher, −2 lies 0.62 eV higher, −3 lies 1.36 eV higher and −4 lies 0.59 eV higher.", "Counting from the valence-band top, the study from r²SCAN's energies, in HSE06's gap of 5.39 eV on r²SCAN's structure, has (+3/+2) at 0.87 eV; (+2/0) at 1.40 eV; (0/−5) unsettled at 2.23 eV. Not all of that study's levels are settled.", "At a charge of −5, one Li atom nearby moves 1.4 Å towards the site, and then has 4 O at 1.78 to 2.05 Å, while 2 other Li atoms move 1.4 Å towards the site. At a charge of 0, with one unpaired electron and 96% of the atoms' spin on three O, one O atom nearby moves 1.8 Å, into the empty site, and then has 2 O at 1.33 Å. At a charge of +2, with one unpaired electron and 88% of the atoms' spin on two O, one O atom nearby moves 1.9 Å, and then has 1 O at 1.32 Å, while one other O atom moves 1.7 Å, and 4 atoms have between them formed 2 O–O bonds of 1.21 to 1.32 Å. At a charge of +3, one O atom nearby moves 2.3 Å, into the empty site, and then has 1 O at 1.28 Å, while 2 other O atoms move 1.1 to 1.8 Å, and 5 atoms have between them formed 3 O–O bonds of 1.28 to 1.47 Å.", "At a charge of +1 it can rearrange, but the best such structure that was found misses being stable by 0.65 eV where it comes nearest: one O atom nearby moves 1.8 Å, into the empty site, and then has 2 O at 1.25 to 1.30 Å.", "The defect's own relaxation in HSE06 gained 0.09 eV at +3, 0.03 eV at +2, 0.07 eV at +1, 0.03 eV at 0, 0.06 eV at −1, 0.03 eV at −2, 0.03 eV at −3, 0.03 eV at −4 and 0.01 eV at −5.", "The following capture's numbers are only for information, and aren't settled, since one of its two states isn't counted as stable. At a charge of 0 the defect can capture an electron from the conduction-band bottom, which frees 2.99 eV. The atoms then move, by 2.9 amu^½ Å in mass-weighted distance, and give 1.63 eV to phonons, so the emission peaks at 1.36 eV. Of that relaxation, 0.41 eV is the correction for the cell's size, mostly for the ions' polarisation beyond it. The motion and its forces are only those within the cell. By the forces that set off that motion, the phonons' mean energy is 92 meV, and so the Huang–Rhys factor is 18. That makes the band 0.91 eV wide at half its height in the cold, and 0.94 eV at 300 K. The two states' parabolas cross 0.28 eV up, which is the classical barrier to capture without light. Any error in HSE06's gap passes into these energies. This capture is at the level (0/−1), 2.42 eV above the valence-band top and 2.99 eV below the conduction-band bottom. That isn't among the levels above, since the state at a charge of −1 misses being stable by 0.17 eV where it comes nearest. In that state, one O atom nearby moves 1.8 Å, and then has 2 O at 1.43 Å.", "At a charge of +1 at least one starting structure didn't settle, or rearranged the whole cell, and is left out. At a charge of −3 or above, the vacancy's holes can bond the anions around it in many ways. So further starting structures brought those anions together, or moved one towards the empty site. The most promising new structures, if any, were also relaxed in r²SCAN, and count where it finds them clearly lower. A still lower one isn't ruled out. At a charge of −5 the correction for the cell's size is 2.3 eV. It takes the charge as a point, and hasn't been tested here at so high a charge, so what rests on that state is less sure than usual.", "In the study in r²SCAN, the last hole at a charge of +3 is bound hardly more deeply, if at all, than one that traps itself in the perfect crystal, which gains 0.79 eV with its self-interaction avoided. So it may belong or pass to the host, and that charge may not be stable. In such a compound of Ta, HSE06's gap may be too wide as well as too narrow, and the levels' depths err with it.", "The remaining notes are on the crystal's structure and ground state.", "Learned potentials relaxed some other structures of this formula and put them higher, and DFT didn't calculate them, so one may still be lower."]}, "run_times": {"this_property": ["Our DFT code, r²SCAN single point (10 atoms, 108 k-points): 4 s on 4 vCPUs (Intel Xeon 6975P-C).", "Our DFT code, HSE06 single point with band energies (10 atoms, 4×4×4 k-mesh, bands at 3 k-points): 14 s on 16 vCPUs (Intel Xeon).", "Our DFT code, r²SCAN single point with band energies (10 atoms, 6×6×6 k-mesh, bands at 4 k-points): 6 s on 4 vCPUs (AMD EPYC 9R45).", "Our DFT code, r²SCAN DFPT Γ-point phonons, permittivity and Born charges with their ground state (10 atoms, 108 k-points, further k-points of its own for the field's response): 42 s on 4 vCPUs (Intel Xeon Platinum 8259CL).", "pydefect, finite-size charge corrections, 108 runs: 2 to 3 s each on 4 vCPUs, summing to 3.9 min.", "Its runs, timed or not, include those on the perfect crystal, and the semilocal search for the defect's structures."]}}